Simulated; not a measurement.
{"formula": "ZrPd4Sb", "space_group": "Cmmm", "property": "electric field gradients and quadrupole couplings", "method": {"name": "r²SCAN", "program": "our DFT code", "known_error": "In our tests on 74 crystals, 83 quadrupole couplings of various elements lay typically 10% from the measured ones, and within 25% four times in five, though small ones can be far off."}, "notes": ["The gradients are for atoms at rest. Vzz is the tensor's principal value of largest size. A coupling is the size of eQVzz/h, for the isotope's tabulated quadrupole moment Q (Stone, IAEA, INDC(NDS)-0833, 2021). A site's number counts its element's sites in the structure's order.", "Spin–orbit coupling is left out, which can move the gradients at and beside Sb. In our tests it moved some heavy elements' by next to nothing, and Bi's in Bi₂Se₃ by over half."], "caution": "Some of these results are doubtful; see the notes after them.", "values": {"sites": {"Zr": {"Vzz_1e21_V_per_m2": -3.11, "asymmetry": 0.35, "isotope": "91Zr", "quadrupole_coupling_size_MHz": 13.2, "highest_NQR_line_MHz": 3.88}, "Pd1": {"Vzz_1e21_V_per_m2": 5.19, "asymmetry": 0.32, "isotope": "105Pd", "quadrupole_coupling_size_MHz": 82.9, "highest_NQR_line_MHz": 24.4}, "Pd2": {"Vzz_1e21_V_per_m2": 3.37, "asymmetry": 0.15, "isotope": "105Pd", "quadrupole_coupling_size_MHz": 53.8, "highest_NQR_line_MHz": 16.1}, "Sb": {"Vzz_1e21_V_per_m2": 6.32, "asymmetry": 0.53, "Vzz_axis": "along b (towards a neighbouring Pd)", "isotope": "121Sb", "quadrupole_coupling_size_MHz": 83.0, "highest_NQR_line_MHz": 23.7}}}, "structure": {"cell": {"a": 4.823, "b": 8.677, "c": 4.815}, "sites": [["Zr", "2a", 0, 0, 0], ["Pd", "4i", 0, 0.3364, 0], ["Pd", "4j", 0, 0.1642, 0.5], ["Sb", "2c", 0.5, 0, 0.5]], "relaxed_in": "r²SCAN", "starting_structure": "a calculated one from the Alexandria database"}, "ground_state": {"method": "r²SCAN", "program": "our DFT code", "energy_above_hull_meV_per_atom": 56, "magnetic_order": "none"}, "notes_on_the_results": {"notes": ["By Löwdin's projections, Sb's p orbital along the axis of Vzz holds 1.11 electrons, and the two across it 1.18 each on average. These counts move charge from anions to cations, so they compare only between sites with like neighbours, and to about 0.03 electron. In our tests an imbalance of under 0.2 electron followed the gradient poorly.", "The gradient at Pd1 and Pd2 is what is left of large parts that cancel. In our repeats of gradients over 0.3 × 10²¹ V/m² that passed our other checks, our DFT code's and VASP's sizes differed by over a quarter at 3 of 36 sites of Pd and 12 of 55 of Pt.", "At Zr, Pd1 and Pd2, a coarser mesh of k-points may change the gradient by up to a quarter, or by 0.04 × 10²¹ V/m² where it is small."]}, "run_times": {"this_property": ["Our DFT code, r²SCAN single point with electric field gradients (6 atoms, 3,888 k-points): 32 s on 16 vCPUs (Intel Xeon).", "Our DFT code, r²SCAN single point with electric field gradients (6 atoms, 1,890 k-points): 32 s on 4 vCPUs (Intel Xeon).", "Our DFT code, r²SCAN single point (6 atoms, 800 k-points): 29 s on 4 vCPUs (Intel Xeon).", "Together these used 13 vCPU-minutes."]}}